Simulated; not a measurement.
{"formula": "RbBiSe2", "space_group": "R-3m", "property": "band gap", "method": {"name": "HSE06, without phonons or spin–orbit coupling, but for the values that name the coupling", "program": "dft", "known_error": "In our tests on 56 compounds of Tl, Pb or Bi, HSE06 without spin–orbit coupling missed the measured gap by 0.5 eV on average, and was usually too wide."}, "notes": ["HSE06's band edges were sought on its k-mesh, at points where the ground state's bands lie at or near their edges, and where its own levels pointed to a narrower gap. So a place that symmetry doesn't fix is usually taken from those bands, and is only rough.", "The change that spin–orbit coupling makes to the gap is from HSE06 made self-consistent with it.", "In our tests on 16 gaps under 4 eV, HSE06 with the coupling was 0.2 eV narrower than measured on average, and it can be 1 eV narrower in an ionic crystal.", "Coordinates of k are in the reciprocal axes of the conventional cell."], "values": {"band_gap_eV": 1.71, "gap_type": "indirect", "valence_top_at": "near k = (0.03, 0.18, 0.44)", "conduction_bottom_at": "zone-boundary point k = (0, 0, 1.5)", "least_direct_gap_eV": 2.12, "least_direct_gap_at": "zone-boundary point k = (0, 0, 1.5)", "band_gap_with_spin_orbit_eV": 1.15, "least_direct_gap_with_spin_orbit_eV": 1.5}, "structure": {"cell": {"a": 4.283, "c": 23.887}, "sites": [["Rb", "3a", 0, 0, 0], ["Bi", "3b", 0, 0, 0.5], ["Se", "6c", 0, 0, 0.2352]], "relaxed_in": "r²SCAN+rVV10", "starting_structure": "a calculated one, made by putting other elements into a structure from the Materials Project or the Crystallography Open Database and relaxing it with the learned potential PET-OMat"}, "ground_state": {"method": "r²SCAN+rVV10", "program": "dft", "energy_above_hull_meV_per_atom": 0, "band_gap_eV": 1.42, "band_gap_with_spin_orbit_eV": 0.92, "magnetic_order": "none"}, "run_times": {"this_property": ["HSE06 single point with band energies, 2 runs (4 atoms): 6 s (32 k-points, bands at 2 k-points) and 12 s (196 k-points, bands at 4 k-points) on 16 vCPUs (AMD EPYC).", "HSE06+SOC single point with band energies (4 atoms, 32 k-points, bands at 2 k-points): 23 s on 16 vCPUs (AMD EPYC).", "Together these used 11 vCPU-minutes."]}}